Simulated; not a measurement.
{"formula": "C17H18O4", "space_group": "Cc", "property": "refractive index and optical absorption", "method": {"name": "r²SCAN+rVV10 by independent particles, moved to HSE06's gap, without excitons, local fields, phonons or spin–orbit coupling", "program": "dft", "known_error": "In our tests on three crystals of molecules or rare-gas atoms the refractive index was 6 to 9% too high, partly because their relaxed cells are denser than the measured ones."}, "notes": ["Local fields, which are strong in a molecule or a molecular ion, would lower the index most along its bonds, and can halve the birefringence, though they hardly changed a carbonate's.", "The onsets rest on HSE06's gap, which is too narrow in such crystals, and leave out excitons, which lower a real edge and so take back much of that error, or reverse it. In our two tests, that gap lay 0.3 and 0.4 eV above the measured edge of absorption.", "The remaining notes are on the crystal's structure and ground state.", "In a crystal of molecules, the gap in r²SCAN+rVV10 was typically 35 to 45% narrower than by G₀W₀ in our tests."], "values": {"refractive_index_at_long_wavelengths": 1.78, "electronic_permittivity": 3.18, "refractive_index_at_589_nm": 1.86, "refractive_index_at_589_nm_by_polarisation": {"perpendicular to the ab plane": 1.72, "along b": 1.85, "along a": 2.01}, "birefringence_at_long_wavelengths": 0.234, "birefringence_at_589_nm": 0.297, "abbe_number": 12, "onset_of_direct_absorption_at_1_per_μm_eV": 3.38, "onset_above_band_gap_eV": 0.0, "onset_of_direct_absorption_at_10_per_μm_eV": 3.46, "direct_absorption_at_589_nm_per_μm": 0, "efficiency_of_an_ideal_solar_cell_0.5_μm_thick_by_direct_absorption_percent": 1.8}, "structure": {"cell": {"a": 21.327, "b": 7.609, "c": 8.882, "beta": 97.8}, "sites": [["C", "4a", 0, 0.0194, 0], ["C", "4a", 0.0077, 0.1519, 0.5742], ["C", "4a", 0.0142, 0.4999, 0.6848], ["C", "4a", 0.0436, 0.1447, 0.9881], ["C", "4a", 0.0641, 0.2495, 0.5839], ["C", "4a", 0.0674, 0.4193, 0.6393], ["C", "4a", 0.1086, 0.158, 0.0652], ["C", "4a", 0.1261, 0.1127, 0.217], ["C", "4a", 0.1546, 0.2301, -0.0159], ["C", "4a", 0.1881, 0.1368, 0.2866], ["C", "4a", 0.2166, 0.2503, 0.051], ["C", "4a", 0.2338, 0.204, 0.2047], ["C", "4a", 0.2476, 0.3684, 0.8258], ["C", "4a", 0.3146, 0.1958, 0.4177], ["C", "4a", 0.4024, 0.1468, 0.7638], ["C", "4a", 0.4546, 0.2676, 0.1212], ["C", "4a", 0.4577, 0.0926, 0.1728], ["H", "4a", 0.0171, 0.3663, 0.2262], ["H", "4a", 0.0293, 0.253, 0.9112], ["H", "4a", 0.0911, 0.0599, 0.2825], ["H", "4a", 0.1049, 0.1908, 0.5438], ["H", "4a", 0.1109, 0.4938, 0.6441], ["H", "4a", 0.1405, 0.2675, 0.8668], ["H", "4a", 0.2005, 0.1024, 0.4052], ["H", "4a", 0.2113, 0.4708, 0.8172], ["H", "4a", 0.2301, 0.257, 0.7538], ["H", "4a", 0.2905, 0.4216, 0.7899], ["H", "4a", 0.2902, 0.2813, 0.49], ["H", "4a", 0.3062, 0.058, 0.4437], ["H", "4a", 0.3652, 0.2223, 0.4371], ["H", "4a", 0.3547, 0.1718, 0.7889], ["H", "4a", 0.3656, 0.2854, 0.1388], ["H", "4a", 0.4151, 0.2433, 0.6818], ["H", "4a", 0.4358, 0.1562, 0.868], ["H", "4a", 0.4529, 0.4569, 0.4396], ["O", "4a", 0.2643, 0.3143, -0.0206], ["O", "4a", 0.2952, 0.234, 0.2615], ["O", "4a", 0.3996, 0.3589, 0.1107], ["O", "4a", 0.4016, 0.027, 0.2043]], "relaxed_in": "r²SCAN+rVV10", "starting_structure": "a measured one from the Crystallography Open Database"}, "ground_state": {"method": "r²SCAN+rVV10", "program": "dft", "energy_above_hull_meV_per_atom": 226, "magnetic_order": "none"}, "notes_on_the_results": {"notes": ["Every transition is moved up by 0.70 eV, which makes the least direct gap 3.38 eV, as in HSE06. That is also its band gap.", "The transition across r²SCAN+rVV10's least direct gap, at Γ, is weak: its Kane energy 2|p|²/m is 0.31 eV, as a mean over polarisations. The first transition at that point whose mean Kane energy is 1 eV or more lies 0.21 eV higher. But absorption is strong just above that gap, so the transition across the least direct gap doesn't describe the edge.", "Some polarisation reaches 1 per μm at 3.38 eV, and at 3.74 eV all of them do, a spread of 0.36 eV. The first polarisation lies nearly perpendicular to the bc plane and the last along c, 85° apart.", "Up to 10 eV, the mean ε₂, smoothed by 0.1 eV, has peaks of 2.8 at 3.7 eV, 2.8 at 4.9 eV, 3.0 at 5.3 eV and 2.1 at 6.1 eV.", "The remaining notes are on the crystal's structure and ground state.", "Its volume ends 7% smaller than in the measured structure from which it began. The calculation leaves out thermal and zero-point expansion."]}, "run_times": {"this_property": ["HSE06 single point with band energies (78 atoms, 15 k-points, bands at 5 k-points): 52 s on 32 vCPUs (Intel Xeon).", "r²SCAN+rVV10 single point with independent-particle optics (78 atoms, 30 k-points, 289 bands, k·p interpolation between the k-points): 38 s on 16 vCPUs (AMD EPYC).", "r²SCAN+rVV10 single point with independent-particle optics (78 atoms, 30 k-points, 1 k-point for the optics, 107 empty bands): 31 s on 16 vCPUs (AMD EPYC).", "Together these used 46 vCPU-minutes."]}}